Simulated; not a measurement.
{"material": "MgPd on GaN(000-1)", "family": "contacts to nitride semiconductors", "design": {"semiconductor": "GaN", "face": "(000-1)", "contact": "MgPd"}, "name": "MgPd on GaN(000-1)", "semiconductor": "GaN", "semiconductor_face": "(000-1)", "contact": "MgPd", "contact_structure": "relaxed from COD 1538006", "contact_space_group": "Pm-3m", "spin": "none, so any magnetic order is left out", "terminating_element": null, "segregated_element": null, "method": "Periodic cells of alternating semiconductor and contact, each with two interfaces and its own orientation of the contact, which takes the strain. The learned potential PET-MAD chose each cell's endings and arrangement. Our DFT code then relaxed all but the semiconductor's middle in r²SCAN (PAW, 480 eV). A barrier joins r²SCAN's Fermi level to the bulk's HSE06 band edges through the electrostatic potential in that middle, with spin–orbit coupling in the valence edge. It is the named face's, and the interface energy is the mean of that face's and the opposite one's. The interface energy is against the bulk semiconductor and the strained contact, whose strain energy is the learned potential's, at the chemical potentials given, which are in the middle of any range that is left free, and against the pure element for any added atoms. That with no reservoir has each cell at the potentials that favour it least, of those that the two crystals allow. A relaxation has settled once its forces are under 0.12 eV/Å and the next step promises under 0.03 eV, or once they are under 0.35 eV/Å and two steps have gained under 0.03 eV.", "check_against_measurements": {"summary": "This method failed its comparison with measurements on such contacts. Against published electron barriers of 13 contacts on GaN and AlN, it was 1.16 eV off (root mean square), though studies of n-type and p-type layers differ by more than that among themselves. Within one study, the difference between two contacts was 1.00 eV off, which is worse than the 0.42 eV of predicting none. AlGaN₂, BN, most compounds and interface energies are unchecked. That comparison came before the search was made to favour stoichiometric faces, and a rerun of most of its cases was still worse than predicting none. The calculated gaps of GaN and AlN are 3.15 and 5.61 eV, against a measured 3.43 (Liu et al., MRS Proceedings) and 6.02 (Physical Review B 82, 075208, 2010). So these values are this method's, and aren't known to be a real contact's.", "properties": {}}, "notes": ["with one cell, the barrier is that of the arrangement found, and another search could give a different one", "on this polar face the barrier is rough, as the potential's slope in the semiconductor's middle is followed in a straight line to the face", "every interface is clean and at 0 K; the search lets the outer 3 to 4 Å of each crystal mix, which for a reactive metal can take up most or all of the contact, as that may be only 11 Å thick", "the search is short and can miss the lowest arrangement, and the barriers have no image lowering or band bending", "the k-mesh is shifted to leave out the zone's centre, so states at a band's very edge aren't sampled; a negative barrier means that the Fermi level lies in the band, and its size is rough", "VASP supplied the band edges' small steps from the k-mesh to the true extrema, and the spin–orbit shift", "in choosing the cells, any more or less N than a stoichiometric face has was priced at whichever end of the semiconductor's range of chemical potentials favours it least", "the search could add or remove outer atoms, so the element that meets the contact needn't be the one that usually ends this face"], "electron_barrier_eV": 0.76, "hole_barrier_eV": 2.39, "hse06_band_gap_eV": 3.15, "interface_energy_J_per_m2": 1.52, "interface_energy_with_no_reservoir_J_per_m2": 1.81, "values_are": "means over the cells", "cells_without_a_result": 0, "barrier_standard_error_eV": 0.27, "barrier_standard_error_is": "from the 0.27 eV by which such a contact's cells usually scatter", "chemical_potentials_against_the_elements_eV": {"Ga": -0.65, "N": -0.65, "Mg": -0.72, "Pd": -0.72}, "cells": [{"contact_face": "(111)", "contact_strains_percent": [-5.5, -5.5], "area_angstrom2": 61.6, "formula": "Ga63Mg29N63Pd26", "electron_barrier_eV": 0.76, "hole_barrier_eV": 2.39, "interface_energy_J_per_m2": 1.52, "rough_electron_barrier_at_the_opposite_face_eV": 0.98, "k_mesh": [4, 4, 1], "largest_force_eV_per_angstrom": 0.017, "relaxation_settled": true, "thickest_mixed_layer_angstrom": 0.0, "contact_atoms": 55, "contact_atoms_over_3.6_angstrom_from_the_semiconductors": 41, "structure_from_the_learned_potential": {"lattice_angstrom": [[6.377, 5.523, 0.0], [-7.971, 2.761, 0.0], [-6.212, -1.167, 37.795]], "species": ["Mg", "Mg", "Mg", "Mg", "Pd", "Pd", "Pd", "Pd", "Mg", "Mg", "Mg", "Pd", "Mg", "Pd", "N", "Ga", "N", "Ga", "Ga", "Ga", "Ga", "N", "N", "Ga", "N", "Ga", "N", "N", "Ga", "N", "N", "Ga", "Ga", "Ga", "N", "Ga", "Ga", "N", "Ga", "N", "N", "N", "Ga", "Ga", "Ga", "Ga", "Ga", "Ga", "Ga", "N", "N", "N", "N", "N", "N", "N", "Ga", "Ga", "Ga", "Ga", "Ga", "Ga", "Ga", "N", "N", "N", "N", "N", "N", "N", "Ga", "Ga", "Ga", "Ga", "Ga", "Ga", "Ga", "N", "N", "N", "N", "N", "N", "N", "Ga", "Ga", "Ga", "Ga", "Ga", "Ga", "Ga", "N", "N", "N", "N", "N", "N", "N", "Ga", "Ga", "Ga", "Ga", "Ga", "Ga", "Ga", "N", "N", "N", "N", "N", "N", "N", "Ga", "Ga", "Ga", "Ga", "Ga", "Ga", "Ga", "N", "N", "N", "N", "N", "N", "N", "Ga", "Ga", "Ga", "Ga", "Ga", "Ga", "Ga", "N", "N", "N", "N", "N", "N", "N", "Mg", "Mg", "Mg", "Mg", "Mg", "Pd", "Pd", "Pd", "Pd", "Mg", "Mg", "Mg", "Mg", "Pd", "Pd", "Pd", "Pd", "Mg", "Mg", "Mg", "Mg", "Pd", "Pd", "Pd", "Pd", "Mg", "Mg", "Mg", "Mg", "Pd", "Pd", "Pd", "Pd", "Mg", "Mg", "Mg", "Mg", "Pd", "Pd", "Pd", "Pd"], "cartesian_positions_angstrom": [[1.424, 6.65, -15.404], [2.199, 2.593, -15.359], [-1.708, 3.904, -15.458], [5.402, 5.341, -15.428], [-6.521, 3.01, -14.529], [-3.293, 5.746, -14.594], [-2.587, 1.662, -14.434], [0.615, 4.4, -14.319], [-1.13, 6.554, -13.263], [-0.174, 1.929, -13.34], [3.184, 4.701, -13.434], [1.521, 6.59, -12.717], [-4.25, 3.588, -13.394], [-1.788, 4.089, -12.825], [3.247, 3.692, -10.183], [-3.121, 5.447, -10.872], [-6.38, 3.661, -10.087], [0.03, 5.512, -10.768], [-1.612, 2.788, -10.718], [-4.795, 2.665, -10.674], [-0.02, 0.019, -10.812], [-1.613, 0.933, -10.117], [-1.59, 6.454, -10.128], [1.619, 2.761, -10.441], [0.017, 3.686, -10.039], [3.114, 5.604, -10.737], [1.56, 6.407, -9.906], [-3.232, 3.66, -10.03], [-1.593, 6.443, -8.138], [-7.981, 2.757, -7.489], [1.612, 2.763, -7.511], [-0.012, 3.696, -8.056], [-1.597, 0.923, -8.121], [1.585, 6.427, -7.995], [3.206, 5.51, -7.462], [-3.201, 3.677, -8.08], [-6.377, 3.655, -8.074], [-0.028, 5.521, -7.439], [3.229, 3.69, -8.112], [-1.598, 2.754, -7.473], [-3.177, 5.523, -7.483], [-4.788, 2.761, -7.436], [-4.782, 2.766, -5.481], [-3.183, 5.524, -5.51], [-1.595, 2.755, -5.503], [-0.012, 5.522, -5.484], [-0.004, -0.002, -5.513], [1.601, 2.762, -5.514], [3.198, 5.516, -5.495], [-6.384, 3.684, -4.884], [3.191, 3.675, -4.882], [-3.183, 3.685, -4.878], [-1.6, 6.448, -4.874], [-1.593, 0.918, -4.878], [0.002, 3.674, -4.884], [1.596, 6.438, -4.88], [-6.377, 3.682, -2.917], [3.188, 3.682, -2.917], [-3.188, 3.682, -2.917], [-1.594, 6.443, -2.917], [-1.594, 0.92, -2.917], [0.0, 3.682, -2.917], [1.594, 6.443, -2.917], [-4.783, 2.761, -2.277], [-3.188, 5.522, -2.277], [-1.594, 2.761, -2.277], [0.0, 5.522, -2.277], [0.0, 0.0, -2.277], [1.594, 2.761, -2.277], [3.188, 5.522, -2.277], [-4.783, 2.761, -0.32], [-3.188, 5.522, -0.32], [-1.594, 2.761, -0.32], [0.0, 5.522, -0.32], [0.0, 0.0, -0.32], [1.594, 2.761, -0.32], [3.188, 5.522, -0.32], [-6.377, 3.682, 0.32], [3.188, 3.682, 0.32], [-3.188, 3.682, 0.32], [-1.594, 6.443, 0.32], [-1.594, 0.92, 0.32], [0.0, 3.682, 0.32], [1.594, 6.443, 0.32], [-6.377, 3.682, 2.277], [3.188, 3.682, 2.277], [-3.188, 3.682, 2.277], [-1.594, 6.443, 2.277], [-1.594, 0.92, 2.277], [0.0, 3.682, 2.277], [1.594, 6.443, 2.277], [-4.783, 2.761, 2.917], [-3.188, 5.522, 2.917], [-1.594, 2.761, 2.917], [0.0, 5.522, 2.917], [0.0, 0.0, 2.917], [1.594, 2.761, 2.917], [3.188, 5.522, 2.917], [-4.776, 2.763, 4.864], [-3.192, 5.521, 4.864], [-1.595, 2.77, 4.864], [0.0, 5.521, 4.863], [0.001, 0.003, 4.864], [1.599, 2.766, 4.863], [3.186, 5.528, 4.863], [-6.369, 3.685, 5.5], [3.192, 3.69, 5.516], [-3.188, 3.684, 5.532], [-1.597, 6.439, 5.499], [-1.598, 0.929, 5.499], [0.003, 3.679, 5.516], [1.588, 6.445, 5.516], [3.203, 3.701, 7.461], [1.575, 6.452, 7.461], [0.006, 3.666, 7.461], [-1.609, 6.429, 7.436], [-6.354, 3.681, 7.436], [-1.602, 0.947, 7.436], [-3.188, 3.686, 7.491], [-1.595, 8.287, 8.017], [1.621, 2.758, 8.098], [-0.02, 5.507, 8.099], [3.181, 5.553, 8.099], [-3.195, 5.534, 8.136], [-4.787, 2.755, 8.137], [-1.584, 2.766, 8.136], [1.7, 2.723, 10.025], [3.177, 5.641, 10.025], [-0.089, 5.461, 10.025], [-7.969, 2.767, 9.915], [-3.189, 5.528, 10.099], [-1.593, 2.77, 10.099], [-4.778, 2.766, 10.1], [-6.419, 3.646, 10.755], [-1.535, 0.91, 10.757], [-1.607, 6.508, 10.756], [-3.187, 3.688, 10.715], [3.204, 3.798, 10.8], [1.492, 6.406, 10.801], [0.089, 3.619, 10.801], [1.596, 4.609, 12.09], [4.726, 4.737, 12.171], [0.138, 1.831, 12.166], [-0.079, 7.255, 12.17], [-3.184, 3.694, 12.75], [3.145, 2.944, 13.888], [2.272, 6.782, 13.888], [-0.616, 4.107, 13.888], [6.381, 5.532, 14.151], [-1.651, 1.841, 14.685], [-5.552, 3.288, 14.685], [-2.346, 5.943, 14.687], [1.6, 4.611, 15.011], [-3.183, 3.691, 15.605], [0.778, 2.273, 15.765], [-0.012, 6.49, 15.767], [4.034, 5.068, 15.764], [2.403, 6.922, 16.659], [6.382, 5.529, 16.802], [-0.806, 4.15, 16.657], [3.2, 2.757, 16.658], [-1.601, 1.859, 17.626], [-5.559, 3.234, 17.629], [1.601, 4.607, 17.696], [-2.393, 5.974, 17.63], [0.002, 6.453, 18.59], [3.995, 5.068, 18.594], [-3.185, 3.686, 18.573], [0.801, 2.301, 18.592], [2.385, 6.916, 19.541], [6.39, 5.521, 19.568], [-0.797, 4.155, 19.531], [3.198, 2.757, 19.544], [-2.396, 5.989, 20.51], [1.608, 4.603, 20.494], [-5.57, 3.229, 20.522], [-1.598, 1.842, 20.461], [0.022, 6.432, 21.471], [3.977, 5.076, 21.468], [-3.176, 3.678, 21.461], [0.79, 2.316, 21.44]]}, "structure_relaxed_in_r2scan": {"lattice_angstrom": [[6.377, 5.523, 0.0], [-7.971, 2.761, 0.0], [-6.256, -1.197, 37.807]], "species": ["Mg", "Mg", "Mg", "Mg", "Pd", "Pd", "Pd", "Pd", "Mg", "Mg", "Mg", "Pd", "Mg", "Pd", "N", "Ga", "N", "Ga", "Ga", "Ga", "Ga", "N", "N", "Ga", "N", "Ga", "N", "N", "Ga", "N", "N", "Ga", "Ga", "Ga", "N", "Ga", "Ga", "N", "Ga", "N", "N", "N", "Ga", "Ga", "Ga", "Ga", "Ga", "Ga", "Ga", "N", "N", "N", "N", "N", "N", "N", "Ga", "Ga", "Ga", "Ga", "Ga", "Ga", "Ga", "N", "N", "N", "N", "N", "N", "N", "Ga", "Ga", "Ga", "Ga", "Ga", "Ga", "Ga", "N", "N", "N", "N", "N", "N", "N", "Ga", "Ga", "Ga", "Ga", "Ga", "Ga", "Ga", "N", "N", "N", "N", "N", "N", "N", "Ga", "Ga", "Ga", "Ga", "Ga", "Ga", "Ga", "N", "N", "N", "N", "N", "N", "N", "Ga", "Ga", "Ga", "Ga", "Ga", "Ga", "Ga", "N", "N", "N", "N", "N", "N", "N", "Ga", "Ga", "Ga", "Ga", "Ga", "Ga", "Ga", "N", "N", "N", "N", "N", "N", "N", "Mg", "Mg", "Mg", "Mg", "Mg", "Pd", "Pd", "Pd", "Pd", "Mg", "Mg", "Mg", "Mg", "Pd", "Pd", "Pd", "Pd", "Mg", "Mg", "Mg", "Mg", "Pd", "Pd", "Pd", "Pd", "Mg", "Mg", "Mg", "Mg", "Pd", "Pd", "Pd", "Pd", "Mg", "Mg", "Mg", "Mg", "Pd", "Pd", "Pd", "Pd"], "cartesian_positions_angstrom": [[1.479, 6.696, -15.406], [2.262, 2.631, -15.334], [-1.674, 3.934, -15.448], [5.468, 5.359, -15.422], [-6.443, 3.053, -14.552], [-3.242, 5.774, -14.572], [-2.527, 1.691, -14.472], [0.659, 4.445, -14.376], [-1.146, 6.694, -13.186], [-0.149, 1.949, -13.317], [3.229, 4.76, -13.439], [1.518, 6.596, -12.752], [-4.12, 3.565, -13.359], [-1.644, 4.178, -12.814], [3.251, 3.687, -10.162], [-3.109, 5.442, -10.876], [-6.384, 3.661, -10.066], [0.023, 5.503, -10.805], [-1.614, 2.781, -10.768], [-4.805, 2.669, -10.714], [-0.038, 0.034, -10.851], [-1.625, 0.94, -10.095], [-1.589, 6.452, -10.117], [1.616, 2.764, -10.375], [0.007, 3.687, -10.021], [3.116, 5.604, -10.771], [1.553, 6.402, -9.926], [-3.232, 3.654, -10.04], [-1.593, 6.447, -8.156], [-7.986, 2.759, -7.476], [1.611, 2.765, -7.5], [-0.022, 3.701, -8.064], [-1.601, 0.93, -8.14], [1.582, 6.427, -8.028], [3.204, 5.513, -7.457], [-3.205, 3.676, -8.105], [-6.381, 3.649, -8.086], [-0.029, 5.526, -7.429], [3.234, 3.696, -8.129], [-1.604, 2.758, -7.458], [-3.177, 5.523, -7.477], [-4.789, 2.758, -7.431], [-4.784, 2.764, -5.491], [-3.185, 5.524, -5.52], [-1.598, 2.756, -5.508], [-0.014, 5.524, -5.491], [-0.007, -0.002, -5.519], [1.601, 2.762, -5.523], [3.195, 5.516, -5.505], [-6.384, 3.685, -4.874], [3.19, 3.676, -4.872], [-3.186, 3.686, -4.868], [-1.602, 6.448, -4.863], [-1.595, 0.919, -4.867], [0.002, 3.676, -4.874], [1.595, 6.439, -4.868], [-6.377, 3.682, -2.917], [3.188, 3.682, -2.917], [-3.188, 3.682, -2.917], [-1.594, 6.443, -2.917], [-1.594, 0.92, -2.917], [0.0, 3.682, -2.917], [1.594, 6.443, -2.917], [-4.783, 2.761, -2.277], [-3.188, 5.522, -2.277], [-1.594, 2.761, -2.277], [0.0, 5.522, -2.277], [0.0, 0.0, -2.277], [1.594, 2.761, -2.277], [3.188, 5.522, -2.277], [-4.783, 2.761, -0.32], [-3.188, 5.522, -0.32], [-1.594, 2.761, -0.32], [0.0, 5.522, -0.32], [0.0, 0.0, -0.32], [1.594, 2.761, -0.32], [3.188, 5.522, -0.32], [-6.377, 3.682, 0.32], [3.188, 3.682, 0.32], [-3.188, 3.682, 0.32], [-1.594, 6.443, 0.32], [-1.594, 0.92, 0.32], [0.0, 3.682, 0.32], [1.594, 6.443, 0.32], [-6.377, 3.682, 2.277], [3.188, 3.682, 2.277], [-3.188, 3.682, 2.277], [-1.594, 6.443, 2.277], [-1.594, 0.92, 2.277], [0.0, 3.682, 2.277], [1.594, 6.443, 2.277], [-4.783, 2.761, 2.917], [-3.188, 5.522, 2.917], [-1.594, 2.761, 2.917], [0.0, 5.522, 2.917], [0.0, 0.0, 2.917], [1.594, 2.761, 2.917], [3.188, 5.522, 2.917], [-4.776, 2.761, 4.869], [-3.192, 5.517, 4.869], [-1.597, 2.767, 4.869], [-0.001, 5.518, 4.868], [0.0, 0.0, 4.87], [1.599, 2.763, 4.868], [3.185, 5.526, 4.868], [-6.37, 3.682, 5.497], [3.192, 3.688, 5.51], [-3.188, 3.682, 5.532], [-1.598, 6.437, 5.497], [-1.597, 0.928, 5.497], [0.003, 3.676, 5.51], [1.588, 6.444, 5.51], [3.204, 3.696, 7.463], [1.574, 6.45, 7.463], [0.004, 3.662, 7.463], [-1.611, 6.428, 7.443], [-6.355, 3.675, 7.444], [-1.599, 0.944, 7.443], [-3.189, 3.682, 7.502], [-1.594, 8.284, 8.018], [1.621, 2.755, 8.083], [-0.019, 5.503, 8.084], [3.18, 5.55, 8.082], [-3.195, 5.531, 8.134], [-4.786, 2.752, 8.134], [-1.584, 2.764, 8.134], [1.697, 2.72, 10.018], [3.173, 5.633, 10.017], [-0.087, 5.456, 10.02], [-7.971, 2.762, 9.934], [-3.188, 5.527, 10.117], [-1.592, 2.761, 10.117], [-4.786, 2.76, 10.118], [-6.422, 3.653, 10.74], [-1.547, 0.897, 10.739], [-1.597, 6.497, 10.742], [-3.189, 3.683, 10.718], [3.2, 3.801, 10.771], [1.487, 6.394, 10.775], [0.097, 3.614, 10.774], [1.598, 4.602, 12.093], [4.698, 4.767, 12.206], [0.181, 1.841, 12.205], [-0.095, 7.208, 12.209], [-3.196, 3.688, 12.766], [3.17, 2.933, 13.918], [2.27, 6.814, 13.92], [-0.645, 4.081, 13.919], [6.378, 5.534, 14.129], [-1.661, 1.822, 14.716], [-5.567, 3.302, 14.708], [-2.333, 5.949, 14.709], [1.595, 4.607, 14.999], [-3.187, 3.693, 15.606], [0.766, 2.276, 15.765], [-0.003, 6.492, 15.746], [4.024, 5.059, 15.759], [2.408, 6.924, 16.689], [6.378, 5.523, 16.802], [-0.805, 4.152, 16.683], [3.197, 2.759, 16.69], [-1.591, 1.861, 17.648], [-5.56, 3.232, 17.632], [1.605, 4.617, 17.7], [-2.384, 5.969, 17.641], [0.011, 6.455, 18.601], [3.997, 5.068, 18.604], [-3.187, 3.683, 18.593], [0.81, 2.309, 18.608], [2.394, 6.913, 19.564], [6.398, 5.525, 19.565], [-0.797, 4.155, 19.539], [3.199, 2.758, 19.55], [-2.388, 5.997, 20.51], [1.609, 4.599, 20.502], [-5.555, 3.229, 20.53], [-1.586, 1.848, 20.495], [0.032, 6.433, 21.49], [3.981, 5.081, 21.466], [-3.16, 3.697, 21.481], [0.809, 2.302, 21.472]]}}], "notes_on_the_results": {"notes": ["the search could add or remove atoms at the chemical potentials given, as if from a reservoir, and the interface energy includes what that gained; had the two crystals been their only source, with pure elements left over, the same cells would give 1.81 J/m², or less if those elements reacted in turn"]}, "run_times": ["structure search with the learned potential PET-MAD (181 atoms): 753 s on 16 vCPUs (AMD EPYC).", "r²SCAN relaxation in our DFT code (181 atoms): 536 s on 16 vCPUs (Intel Xeon).", "r²SCAN single point in our DFT code (181 atoms): 1,456 s on 16 vCPUs (Intel Xeon)."]}